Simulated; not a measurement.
{"series": "Ions by the loss of NH2 from M(NH2)3(NMe2), in the gas", "what_changes": "the central atom, M", "about": "These values are gathered from the members' own records, and the series may have further members that aren't given here. A pair of members is compared in the methods that have both. The methods disagree on it if two put it in opposite orders, each by more than any stated margin, and it's otherwise too close to tell if one is within that margin. Signs are counted likewise. A percentage is null where the mean size is within the margin. Agreement between methods doesn't show that they're right.", "quantities": [{"quantity": "the threshold at 0 K of dissociative attachment, with the electron on what is lost, in eV", "methods_and_checks": ["A threshold is the least energy that an electron has to bring for the parts at rest, with no barrier or resonance calculated, and a negative one means that the step gives out energy. Single points in PySCF, in a triple-zeta basis with diffuse functions (quadruple zeta for CCSD(T)), on ωB97X-D3(BJ) structures, with a shared spin–orbit shift and, unless the value is vertical, zero-point energy. A member may never have been made. Each ion has the lowest form that any start reached. Other isomers weren't searched for, and may lie lower. Thresholds of attachment aren't checked against measurements."], "members": [{"member": "e⁻ + Ti(NH2)3(NMe2) → Ti(NH2)2(NMe2) + NH2⁻", "ωB97M-V": 2.91, "PBE0-D3(BJ)": 3.03, "r²SCAN-D4": 3.15, "B2GP-PLYP-D3(BJ)": 3.16, "CCSD(T)": 3.14}, {"member": "e⁻ + Zr(NH2)3(NMe2) → Zr(NH2)2(NMe2) + NH2⁻", "ωB97M-V": 3.59, "PBE0-D3(BJ)": 3.53, "r²SCAN-D4": 3.46, "B2GP-PLYP-D3(BJ)": 3.59, "CCSD(T)": 3.51}, {"member": "e⁻ + Hf(NH2)3(NMe2) → Hf(NH2)2(NMe2) + NH2⁻", "ωB97M-V": 3.95, "PBE0-D3(BJ)": 3.86, "r²SCAN-D4": 3.81, "B2GP-PLYP-D3(BJ)": 3.93, "CCSD(T)": 3.82}], "agreement": {"margin": 0.05, "all methods": {"on_each_member's_sign": {"agree": 3, "disagree": 0}, "on_each_pair's_order": {"agree": 3, "disagree": 0}}, "PBE0-D3(BJ) against ωB97M-V": {"on_each_member's_sign": {"agree": 3, "disagree": 0}, "on_each_pair's_order": {"agree": 3, "disagree": 0}, "mean_difference": -0.01, "mean_absolute_difference_as_percent_of_the_mean_size": 2.6, "mean_absolute_difference_in_changes_between_members_as_percent_of_their_mean_size": 20.2}, "r²SCAN-D4 against ωB97M-V": {"on_each_member's_sign": {"agree": 3, "disagree": 0}, "on_each_pair's_order": {"agree": 3, "disagree": 0}, "mean_difference": -0.01, "mean_absolute_difference_as_percent_of_the_mean_size": 4.9, "mean_absolute_difference_in_changes_between_members_as_percent_of_their_mean_size": 36.5}, "B2GP-PLYP-D3(BJ) against ωB97M-V": {"on_each_member's_sign": {"agree": 3, "disagree": 0}, "on_each_pair's_order": {"agree": 3, "disagree": 0}, "mean_difference": 0.0767, "mean_absolute_difference_as_percent_of_the_mean_size": 2.6, "mean_absolute_difference_in_changes_between_members_as_percent_of_their_mean_size": 26.0}, "CCSD(T) against ωB97M-V": {"on_each_member's_sign": {"agree": 3, "disagree": 0}, "on_each_pair's_order": {"agree": 3, "disagree": 0}, "mean_difference": 0.00667, "mean_absolute_difference_as_percent_of_the_mean_size": 4.2, "mean_absolute_difference_in_changes_between_members_as_percent_of_their_mean_size": 34.6}}}, {"quantity": "the threshold at 0 K of dissociative ionisation, in eV", "methods_and_checks": ["A threshold is the least energy that an electron has to bring for the parts at rest, with no barrier or resonance calculated, and a negative one means that the step gives out energy. Single points in PySCF, in a triple-zeta basis with diffuse functions (quadruple zeta for CCSD(T)), on ωB97X-D3(BJ) structures, with a shared spin–orbit shift and, unless the value is vertical, zero-point energy. A member may never have been made. Each ion has the lowest form that any start reached. Other isomers weren't searched for, and may lie lower. The check that follows covers only the members that are marked as within it. On 16 measured thresholds of dissociative ionisation (of halomethanes, three hydrides and three carbonyls), ωB97M-V is off by a mean of 0.25 eV (2.1%), which passes the limit of 3% that was set beforehand, as do its trends."], "members": [{"member": "e⁻ + Ti(NH2)3(NMe2) → Ti(NH2)2(NMe2)⁺ + NH2 + 2 e⁻", "ωB97M-V": 9.74, "PBE0-D3(BJ)": 9.6, "r²SCAN-D4": 9.56, "B2GP-PLYP-D3(BJ)": 9.67, "CCSD(T)": 9.88}, {"member": "e⁻ + Zr(NH2)3(NMe2) → Zr(NH2)2(NMe2)⁺ + NH2 + 2 e⁻", "ωB97M-V": 9.76, "PBE0-D3(BJ)": 9.57, "r²SCAN-D4": 9.52, "B2GP-PLYP-D3(BJ)": 9.72, "CCSD(T)": 9.81}, {"member": "e⁻ + Hf(NH2)3(NMe2) → Hf(NH2)2(NMe2)⁺ + NH2 + 2 e⁻", "ωB97M-V": 10.19, "PBE0-D3(BJ)": 10.0, "r²SCAN-D4": 9.98, "B2GP-PLYP-D3(BJ)": 10.13, "CCSD(T)": 10.18}], "agreement": {"margin": 0.05, "all methods": {"on_each_member's_sign": {"agree": 3, "disagree": 0}, "on_each_pair's_order": {"agree": 2, "disagree": 0, "too_close_to_tell": 1}}, "PBE0-D3(BJ) against ωB97M-V": {"on_each_member's_sign": {"agree": 3, "disagree": 0}, "on_each_pair's_order": {"agree": 2, "disagree": 0, "too_close_to_tell": 1}, "mean_difference": -0.173, "mean_absolute_difference_as_percent_of_the_mean_size": 1.8, "mean_absolute_difference_in_changes_between_members_as_percent_of_their_mean_size": 11.1}, "r²SCAN-D4 against ωB97M-V": {"on_each_member's_sign": {"agree": 3, "disagree": 0}, "on_each_pair's_order": {"agree": 2, "disagree": 0, "too_close_to_tell": 1}, "mean_difference": -0.21, "mean_absolute_difference_as_percent_of_the_mean_size": 2.1, "mean_absolute_difference_in_changes_between_members_as_percent_of_their_mean_size": 13.3}, "B2GP-PLYP-D3(BJ) against ωB97M-V": {"on_each_member's_sign": {"agree": 3, "disagree": 0}, "on_each_pair's_order": {"agree": 2, "disagree": 0, "too_close_to_tell": 1}, "mean_difference": -0.0567, "mean_absolute_difference_as_percent_of_the_mean_size": 0.6, "mean_absolute_difference_in_changes_between_members_as_percent_of_their_mean_size": 6.7}, "CCSD(T) against ωB97M-V": {"on_each_member's_sign": {"agree": 3, "disagree": 0}, "on_each_pair's_order": {"agree": 2, "disagree": 0, "too_close_to_tell": 1}, "mean_difference": 0.06, "mean_absolute_difference_as_percent_of_the_mean_size": 0.7, "mean_absolute_difference_in_changes_between_members_as_percent_of_their_mean_size": 33.3}}}, {"quantity": "the threshold at 0 K of dissociative attachment, with the electron on what remains, in eV", "methods_and_checks": ["A threshold is the least energy that an electron has to bring for the parts at rest, with no barrier or resonance calculated, and a negative one means that the step gives out energy. Single points in PySCF, in a triple-zeta basis with diffuse functions (quadruple zeta for CCSD(T)), on ωB97X-D3(BJ) structures, with a shared spin–orbit shift and, unless the value is vertical, zero-point energy. A member may never have been made. Each ion has the lowest form that any start reached. Other isomers weren't searched for, and may lie lower. Thresholds of attachment aren't checked against measurements."], "members": [{"member": "e⁻ + Ti(NH2)3(NMe2) → Ti(NH2)2(NMe2)⁻ + NH2", "note": "The methods disagree on the spin of Ti(NH2)2(NMe2)⁻: the triplet is lower in PBE0-D3(BJ) and B2GP-PLYP-D3(BJ), by up to 0.10 eV. The relaxed Ti(NH2)2(NMe2)⁻ is taken as the singlet in every method. In ωB97M-V, Ti(NH2)2(NMe2)⁻ is a mixture of spins (⟨S²⟩ is 0.36, against 0.00 for a pure singlet), and no energy is corrected for that.", "ωB97M-V": 3.65, "PBE0-D3(BJ)": 3.73, "r²SCAN-D4": 3.79, "B2GP-PLYP-D3(BJ)": 4.01, "CCSD(T)": 3.91}, {"member": "e⁻ + Zr(NH2)3(NMe2) → Zr(NH2)2(NMe2)⁻ + NH2", "ωB97M-V": 4.16, "PBE0-D3(BJ)": 4.04, "r²SCAN-D4": 3.98, "B2GP-PLYP-D3(BJ)": 4.04, "CCSD(T)": 3.93}, {"member": "e⁻ + Hf(NH2)3(NMe2) → Hf(NH2)2(NMe2)⁻ + NH2", "ωB97M-V": 4.42, "PBE0-D3(BJ)": 4.25, "r²SCAN-D4": 4.24, "B2GP-PLYP-D3(BJ)": 4.28, "CCSD(T)": 4.12}], "agreement": {"margin": 0.05, "all methods": {"on_each_member's_sign": {"agree": 3, "disagree": 0}, "on_each_pair's_order": {"agree": 2, "disagree": 0, "too_close_to_tell": 1}}, "PBE0-D3(BJ) against ωB97M-V": {"on_each_member's_sign": {"agree": 3, "disagree": 0}, "on_each_pair's_order": {"agree": 3, "disagree": 0}, "mean_difference": -0.07, "mean_absolute_difference_as_percent_of_the_mean_size": 3.0, "mean_absolute_difference_in_changes_between_members_as_percent_of_their_mean_size": 32.5}, "r²SCAN-D4 against ωB97M-V": {"on_each_member's_sign": {"agree": 3, "disagree": 0}, "on_each_pair's_order": {"agree": 3, "disagree": 0}, "mean_difference": -0.0733, "mean_absolute_difference_as_percent_of_the_mean_size": 4.1, "mean_absolute_difference_in_changes_between_members_as_percent_of_their_mean_size": 41.6}, "B2GP-PLYP-D3(BJ) against ωB97M-V": {"on_each_member's_sign": {"agree": 3, "disagree": 0}, "on_each_pair's_order": {"agree": 2, "disagree": 0, "too_close_to_tell": 1}, "mean_difference": 0.0333, "mean_absolute_difference_as_percent_of_the_mean_size": 5.1, "mean_absolute_difference_in_changes_between_members_as_percent_of_their_mean_size": 64.9}, "CCSD(T) against ωB97M-V": {"on_each_member's_sign": {"agree": 3, "disagree": 0}, "on_each_pair's_order": {"agree": 2, "disagree": 0, "too_close_to_tell": 1}, "mean_difference": -0.09, "mean_absolute_difference_as_percent_of_the_mean_size": 6.5, "mean_absolute_difference_in_changes_between_members_as_percent_of_their_mean_size": 72.7}}}]}